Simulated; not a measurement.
{"series": "Ru on In's site in different crystals", "what_changes": "the host, in order of its band gap", "about": "These values are gathered from the members' own records, and the series may have further members that aren't given here. A pair of members is compared in the methods that have both. The methods disagree on it if two put it in opposite orders, each by more than any stated margin, and it's otherwise too close to tell if one is within that margin. Signs are counted likewise. A percentage is null where the mean size is within the margin. Agreement between methods doesn't show that they're right.", "quantities": [{"quantity": "the donor level, at which it stops being positive, in eV below the conduction-band bottom", "methods_and_checks": ["Each member is one guest atom in a supercell at one k-point, corrected for the cell's size, and usually by a larger cell in r²SCAN, which in narrow gaps has four. With VASP its structures were searched for in PBEsol and relaxed in r²SCAN, with rVV10 where that is named. The hybrids HSE06 and DD-RSH-CAM, in our DFT code, start mainly from those and from each other's, and r²SCAN's levels are set against HSE06's band edges, so the three aren't independent. Spin–orbit coupling is left out. Where an element has several sites, members may be on different ones. A value that isn't settled is left out, and the members' own records have further doubts. On 104 measured levels r²SCAN was 14% of the gap off on average, which passed our mark. It missed on 3d metals on a site and in Ge. On 105 measured levels HSE06 was 13% of the gap off on average, which passed our mark. It missed on 3d metals on a site, on interstitials and in Ge. On 98 measured levels DD-RSH-CAM was 16% of the gap off on average, which passed our mark. It missed on 3d metals on a site, on interstitials, in Ge, on single acceptors, on interstitial hydrogen and on 3d metals. The tests of the method as it's run here weren't blind: the calculation, and our rules for which values count, were refined after results on those cases had been seen, though nothing was fitted to them. In earlier blind tests against measurement, all three passed our mark on hydrogen and missed it on single donors, and r²SCAN passed it on 3d metals and missed it on single acceptors. A level in the gap is never negative, so the tally of signs says nothing here."], "members": [{"member": "InN (P6_3mc)", "note": "None is counted, though there may be one, in r²SCAN. It isn't settled in HSE06 and DD-RSH-CAM."}, {"member": "InSb (F-43m)", "r²SCAN+rVV10": 0.04, "HSE06": 0.16, "DD-RSH-CAM": 0.29}, {"member": "InAs (F-43m)", "note": "It isn't settled in r²SCAN+rVV10 and HSE06.", "DD-RSH-CAM": 0.03}, {"member": "In3AlAs4 (P-43m)", "note": "It rests on a trapped carrier's orbital in r²SCAN+rVV10.", "r²SCAN+rVV10": 0.33, "HSE06": 0.45, "DD-RSH-CAM": 0.61}, {"member": "InP (F-43m)", "note": "It was also given starting structures that our other runs suggested, which other members may have lacked.", "r²SCAN+rVV10": 0.53, "HSE06": 0.58, "DD-RSH-CAM": 0.61}, {"member": "In2O3 (Ia-3)", "note": "It isn't settled in r²SCAN.", "HSE06": 0.21, "DD-RSH-CAM": 0.59}, {"member": "InAl3As4 (P-43m)", "r²SCAN": 1.21, "HSE06": 1.35, "DD-RSH-CAM": 1.47}, {"member": "InAlP2 (P-4m2)", "r²SCAN": 1.33, "HSE06": 1.45, "DD-RSH-CAM": 1.54}, {"member": "InAl3P4 (P-43m)", "r²SCAN": 1.2, "HSE06": 1.33, "DD-RSH-CAM": 1.43}, {"member": "InAl7N8 (Cm)", "r²SCAN": 1.55, "HSE06": 1.7, "DD-RSH-CAM": 1.97}], "agreement": {"margin": 0.05, "all methods": {"on_each_member's_sign": {"agree": 7, "disagree": 0, "too_close_to_tell": 1}, "on_each_pair's_order": {"agree": 23, "disagree": 0, "too_close_to_tell": 5}}, "HSE06 against DD-RSH-CAM": {"on_each_member's_sign": {"agree": 8, "disagree": 0}, "on_each_pair's_order": {"agree": 23, "disagree": 0, "too_close_to_tell": 5}, "mean_difference": -0.16, "mean_absolute_difference_as_percent_of_the_mean_size": 15.0, "mean_absolute_difference_in_changes_between_members_as_percent_of_their_mean_size": 17.8}, "r²SCAN against DD-RSH-CAM": {"on_each_member's_sign": {"agree": 4, "disagree": 0}, "on_each_pair's_order": {"agree": 5, "disagree": 0, "too_close_to_tell": 1}, "mean_difference": -0.28, "mean_absolute_difference_as_percent_of_the_mean_size": 17.5, "mean_absolute_difference_in_changes_between_members_as_percent_of_their_mean_size": 39.1}, "r²SCAN+rVV10 against DD-RSH-CAM": {"on_each_member's_sign": {"agree": 2, "disagree": 0, "too_close_to_tell": 1}, "on_each_pair's_order": {"agree": 2, "disagree": 0, "too_close_to_tell": 1}, "mean_difference": -0.203, "mean_absolute_difference_as_percent_of_the_mean_size": 40.4, "mean_absolute_difference_in_changes_between_members_as_percent_of_their_mean_size": 62.5}}}, {"quantity": "the acceptor level, at which it turns negative, in eV above the valence-band top", "methods_and_checks": ["Each member is one guest atom in a supercell at one k-point, corrected for the cell's size, and usually by a larger cell in r²SCAN, which in narrow gaps has four. With VASP its structures were searched for in PBEsol and relaxed in r²SCAN, with rVV10 where that is named. The hybrids HSE06 and DD-RSH-CAM, in our DFT code, start mainly from those and from each other's, and r²SCAN's levels are set against HSE06's band edges, so the three aren't independent. Spin–orbit coupling is left out. Where an element has several sites, members may be on different ones. A value that isn't settled is left out, and the members' own records have further doubts. On 104 measured levels r²SCAN was 14% of the gap off on average, which passed our mark. It missed on 3d metals on a site and in Ge. On 105 measured levels HSE06 was 13% of the gap off on average, which passed our mark. It missed on 3d metals on a site, on interstitials and in Ge. On 98 measured levels DD-RSH-CAM was 16% of the gap off on average, which passed our mark. It missed on 3d metals on a site, on interstitials, in Ge, on single acceptors, on interstitial hydrogen and on 3d metals. The tests of the method as it's run here weren't blind: the calculation, and our rules for which values count, were refined after results on those cases had been seen, though nothing was fitted to them. In earlier blind tests against measurement, all three passed our mark on hydrogen and missed it on single donors, and r²SCAN passed it on 3d metals and missed it on single acceptors. A level in the gap is never negative, so the tally of signs says nothing here."], "members": [{"member": "InN (P6_3mc)", "note": "None is counted, though there may be one, in r²SCAN. It isn't settled in HSE06 and DD-RSH-CAM."}, {"member": "InSb (F-43m)", "note": "None was found in each method."}, {"member": "InAs (F-43m)", "note": "None was found in DD-RSH-CAM. None is counted, though there may be one, in r²SCAN+rVV10 and HSE06."}, {"member": "In3AlAs4 (P-43m)", "note": "None is counted, though there may be one, in r²SCAN+rVV10.", "HSE06": 1.01, "DD-RSH-CAM": 0.92}, {"member": "InP (F-43m)", "note": "It was also given starting structures that our other runs suggested, which other members may have lacked.", "r²SCAN+rVV10": 1.28, "HSE06": 1.22, "DD-RSH-CAM": 1.21}, {"member": "In2O3 (Ia-3)", "note": "None is counted, though there may be one, in each method."}, {"member": "InAl3As4 (P-43m)", "r²SCAN": 1.55, "HSE06": 1.42, "DD-RSH-CAM": 1.38}, {"member": "InAlP2 (P-4m2)", "r²SCAN": 1.53, "HSE06": 1.43, "DD-RSH-CAM": 1.42}, {"member": "InAl3P4 (P-43m)", "r²SCAN": 1.81, "HSE06": 1.7, "DD-RSH-CAM": 1.73}, {"member": "InAl7N8 (Cm)", "r²SCAN": 3.53, "HSE06": 3.36, "DD-RSH-CAM": 3.58}], "agreement": {"margin": 0.05, "all methods": {"on_each_member's_sign": {"agree": 6, "disagree": 0}, "on_each_pair's_order": {"agree": 14, "disagree": 0, "too_close_to_tell": 1}}, "DD-RSH-CAM against HSE06": {"on_each_member's_sign": {"agree": 6, "disagree": 0}, "on_each_pair's_order": {"agree": 14, "disagree": 0, "too_close_to_tell": 1}, "mean_difference": 0.0167, "mean_absolute_difference_as_percent_of_the_mean_size": 3.9, "mean_absolute_difference_in_changes_between_members_as_percent_of_their_mean_size": 13.3}, "r²SCAN against HSE06": {"on_each_member's_sign": {"agree": 4, "disagree": 0}, "on_each_pair's_order": {"agree": 5, "disagree": 0, "too_close_to_tell": 1}, "mean_difference": 0.128, "mean_absolute_difference_as_percent_of_the_mean_size": 6.4, "mean_absolute_difference_in_changes_between_members_as_percent_of_their_mean_size": 3.8}}}, {"quantity": "formation energy from the elements at 0 K, with the Fermi level in mid-gap, in eV", "methods_and_checks": ["The guest comes from its element at 0 K, and any atom that it replaces returns to its own, so no compound limits their chemical potentials. The Fermi level is in the middle of HSE06's gap, and each method has its own lowest charge there. The elements have r²SCAN's structures and magnetic orders in each method, but for weak moments and moves worth under 0.05 eV, and any change that r²SCAN found in a larger supercell is added in each. Unless it's noted otherwise, the r²SCAN and rev-vdW-DF2 values are VASP's, shifted by our DFT code's difference from it on single points in r²SCAN. The HSE06 value comes from the same code and supercells as its levels, with no dispersion forces. The rev-vdW-DF2 value comes from single points in VASP on r²SCAN's structures and spins, at each charge within 0.5 eV of the lowest in r²SCAN. HSE06's and rev-vdW-DF2's formation energies haven't been checked against measurements."], "members": [{"member": "InSb (F-43m)", "note": "HSE06's value rests on elemental Ru, and a hybrid is poorly suited to a metal with partly filled d bands.", "r²SCAN+rVV10": 2.14, "HSE06": 2.02, "rev-vdW-DF2": 1.76}, {"member": "InAs (F-43m)", "r²SCAN+rVV10": 1.96, "rev-vdW-DF2": 1.55}, {"member": "In3AlAs4 (P-43m)", "note": "HSE06's value rests on elemental Ru, and a hybrid is poorly suited to a metal with partly filled d bands.", "r²SCAN+rVV10": 2.19, "HSE06": 1.85, "rev-vdW-DF2": 1.83}, {"member": "InP (F-43m)", "note": "HSE06's value rests on elemental Ru, and a hybrid is poorly suited to a metal with partly filled d bands. It was also given starting structures that our other runs suggested, which other members may have lacked.", "r²SCAN+rVV10": 1.75, "HSE06": 1.54, "rev-vdW-DF2": 1.44}, {"member": "In2O3 (Ia-3)", "note": "HSE06's value rests on elemental Ru, and a hybrid is poorly suited to a metal with partly filled d bands.", "r²SCAN": 0.9, "HSE06": 0.88, "rev-vdW-DF2": 0.82}, {"member": "InAl3As4 (P-43m)", "note": "HSE06's value rests on elemental Ru, and a hybrid is poorly suited to a metal with partly filled d bands.", "r²SCAN": 2.46, "HSE06": 2.1, "rev-vdW-DF2": 2.32}, {"member": "InAlP2 (P-4m2)", "note": "HSE06's value rests on elemental Ru, and a hybrid is poorly suited to a metal with partly filled d bands.", "r²SCAN": 1.91, "HSE06": 1.64, "rev-vdW-DF2": 1.75}, {"member": "InAl3P4 (P-43m)", "note": "The charge in mid-gap is +1 in r²SCAN, 0 in HSE06, +1 in rev-vdW-DF2. HSE06's value rests on elemental Ru, and a hybrid is poorly suited to a metal with partly filled d bands.", "r²SCAN": 1.98, "HSE06": 1.68, "rev-vdW-DF2": 1.88}, {"member": "InAl7N8 (Cm)", "note": "HSE06's value rests on elemental Ru, and a hybrid is poorly suited to a metal with partly filled d bands.", "r²SCAN": 2.44, "HSE06": 2.06, "rev-vdW-DF2": 2.36}], "agreement": {"margin": 0.1, "all methods": {"on_each_member's_sign": {"agree": 9, "disagree": 0}, "on_each_pair's_order": {"agree": 21, "disagree": 1, "too_close_to_tell": 9}}, "HSE06 against rev-vdW-DF2": {"on_each_member's_sign": {"agree": 8, "disagree": 0}, "on_each_pair's_order": {"agree": 18, "disagree": 1, "too_close_to_tell": 9}, "mean_difference": -0.0487, "mean_absolute_difference_as_percent_of_the_mean_size": 9.0, "mean_absolute_difference_in_changes_between_members_as_percent_of_their_mean_size": 41.1}, "r²SCAN against rev-vdW-DF2": {"on_each_member's_sign": {"agree": 5, "disagree": 0}, "on_each_pair's_order": {"agree": 8, "disagree": 0, "too_close_to_tell": 2}, "mean_difference": 0.112, "mean_absolute_difference_as_percent_of_the_mean_size": 6.1, "mean_absolute_difference_in_changes_between_members_as_percent_of_their_mean_size": 6.0}, "r²SCAN+rVV10 against rev-vdW-DF2": {"on_each_member's_sign": {"agree": 4, "disagree": 0}, "on_each_pair's_order": {"agree": 5, "disagree": 0, "too_close_to_tell": 1}, "mean_difference": 0.365, "mean_absolute_difference_as_percent_of_the_mean_size": 22.2, "mean_absolute_difference_in_changes_between_members_as_percent_of_their_mean_size": 23.2}}}]}